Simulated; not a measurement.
{"defect": "a vacancy of O", "passivant": "H", "place": "1.0 Å into the amorphous Al₂O₃ from interface 1, the upper As-terminated (001) face of In₀.₅Ga₀.₅As under Al₂O₃", "stack": "Al₂O₃ on As-terminated In₀.₅Ga₀.₅As(001)", "series": ["the passivants of one O vacancy (at O246, a vacancy of O) in a stack of Al₂O₃ on As-terminated In₀.₅Ga₀.₅As(001), by the passivant", "H at the O vacancy of amorphous Al₂O₃ in a stack of Al₂O₃ on As-terminated In₀.₅Ga₀.₅As(001), by its depth at interface 1, the upper As-terminated (001) face of In₀.₅Ga₀.₅As under Al₂O₃"], "model": "The clean cell has 247 atoms and is 11.8 × 11.7 Å in the plane. It repeats 20 Å of In₀.₅Ga₀.₅As and 12 Å of amorphous Al₂O₃, with no vacuum. The cell is a periodic stack of 20 Å of In₀.₅Ga₀.₅As(001), at its own r²SCAN lattice in the plane, and 12 Å of amorphous Al₂O₃, of about 3.2 g/cm³. The alloy is ordered, with In and Ga in alternate planes that are normal to the interface. The channel's two faces have 13 As–Al and 4 As–H bonds, and 4 As–As between their own atoms. The film has just enough oxygen to close every shell. The learned potentials NEP89 and PET-MAD melted the film and cooled it over about 110 ps, with restraints that kept the faces' chosen bonds, the layers and a small dipole, and kept it from crystallising. It was chosen from several such quenches for a clean gap and a weak field in the channel, in r²SCAN. r²SCAN made and undid 12 defects in it, to let it settle, and relaxed its atoms and its period. A real interface has many local structures, and this is only one model. Its faces' As was allowed to bond to the film's metal but not to O, which sets a large dipole. Seven As atoms there are threefold. In HSE06 the film's bands, and probably its defects' levels with them, lie 1.7 eV lower against the channel than on a cation-terminated (001) face, and the barrier for electrons is 1.1 eV in place of 2.8. Measured barriers are nearer the latter.", "method": "Plane-wave PAW DFT in our DFT code, with waves that fade out about a cutoff of 510 eV and end at 561, the one k-point (¼, ¼, ¼) and 0.01 eV of Gaussian smearing. The meta-GGA r²SCAN and the screened hybrid HSE06 each relaxed all the atoms, at a fixed lattice. The learned potential PET-MAD, which knows no charge, relaxed 112 starts of the bare defect and 48 with the passivant, and proposed their forms. Rough neutral single points, and then the relaxed states' orbitals, suggested which charges could be stable with the Fermi level between about -1.6 and 1.4 eV on HSE06's scale below. No charge past ±4 was tried, nor past ±2 in a cell that differs from the clean one only by an O atom or an added H. r²SCAN relaxed the likeliest forms, and any that were built by rule, with the charge +2, +1 or 0 when bare and +1, 0 or −1 with the passivant. In each charge that the bare defect or the passivated one held, it also relaxed any new form among the lowest two that another learned potential found from those forms and 32 or more distortions. For the bare and the passivated defect that search had two rounds, whose starts and forms are counted together, repeats included. The second had more and other distortions, and handed up to twice as many forms to r²SCAN. At the last, a form in which the passivant had left the vacancy also counted if its charge lay at either of them. Where the passivant lay over 1.2 Å above or below the vacancy, and the fitted dipole put the charge towards that, the model of the images was centred where that dipole was least, of five points from one to the other. At the last, one or more charges were also relaxed from the next charge's atoms. HSE06 relaxed the lowest of them, and further starts. Each charge's lowest state was then solved again with a free spin and a search for lower electronic states. A charge counts only if it stays at the defect, and its periodic images are removed by this study's own solution of Komsa and Pasquarello's model for layered dielectrics. The single points are only of the charges that HSE06 holds. So small a cell can't show a shallow level. A layer's band edges are calculated apart, in the same functional on a k-mesh, and lined up by the potential at its inner atoms. They are the bulk material's, and lack a thin layer's confinement, though a monolayer's are those of the lone sheet. A crystal's have r²SCAN's shift from spin–orbit coupling, which nothing else has, and a glass's lie in the tails of its bands. No energy has vibrations or temperature.", "known_errors": "Against 10 measured activation energies of H₂'s reaction with dangling bonds and of the H's loss, with zero-point terms, HSE06 was 0.35 eV off on average (16% of their size). That missed our marks, but beat predicting no change between like cases. The others' mean misses were: HISS 0.36 eV (17%), r²SCAN 0.39 eV (18%). At the Si and Ge of a channel, its barriers counted from H₂ in the gas were on average 0.33 eV too low (21%), and its energies to free an H atom 0.48 eV too high (18%). Some of the measured barriers count from H₂ dissolved in the oxide, which could move that first error by 0.1 eV (6%) either way. Those are all in Si, SiGe, SiC or SiO₂, and no other material's, passivant's or step's energy was checked. r²SCAN's anharmonic X–H stretches were on average 2.6% from 12 measured ones, some of them on free surfaces. That failed our check, as it did no better between like cases than predicting no change. Against 10 measured levels of dangling bonds at Si and SiC under SiO₂, HSE06 was 0.58 eV off on average (28% of the gap). That failed our check, as it did no better between like cases than predicting no change. On Si its +1/0 levels were on average 0.31 eV too low (28%), and its 0/−1 levels 0.13 eV too high (12%). On SiC those of a C adatom over a second-layer C, which may not be the measured centre, were 2.01 eV too high (62%). Against 46 measured levels of main-group defects in bulk crystals, placed in the middle of such stacks' channels, HSE06 gave a value for 43, and was 0.13 eV off on average (7% of the gap). That missed our marks, but beat predicting no change between like cases. Against 24 measured levels of transition metals placed likewise, HSE06 was 0.18 eV off on average (13% of the gap). That passed our check. Against 9 measured levels in insulators, which are less surely assigned, HSE06 gave a value for 7, and was 0.54 eV off on average (8% of the insulator's calculated gap), mostly too low. That missed our marks, but beat predicting no change between like cases. Against 36 measured valence offsets at insulators, HSE06 was 0.73 eV off on average (36% of their size), mostly too low. That missed our marks, but beat predicting no change between like cases. HSE06's isotropic hyperfine couplings were a median of 22% from 9 measured ones. That missed our marks, but beat predicting no change between like cases. This stack's HSE06 barrier for holes from In₀.₅Ga₀.₅As into amorphous Al₂O₃, as a mean over its interfaces, is 1.17 eV (44%) over one laboratory's measurement. This stack's HSE06 barrier for electrons from the valence edge of In₀.₅Ga₀.₅As into amorphous Al₂O₃, as a mean over its interfaces, is 1.76 eV (52%) under the median of 2 laboratories' measurements. A 4×4 k-mesh moved r²SCAN's formation energies of seven defects by up to 0.03 eV (about 1%) in a stack on Si that is 12 Å wide, and a Si vacancy's by 0.18 eV (about 5%) in one of 11 Å. The search for forms had one round unless the method says two, and it can miss a lower one, above all in a glass. After one round, a harder search put some charge over 0.1 eV lower in r²SCAN in 18 of 70 random defects, by 0.55 eV on average (19% of those formation energies) and up to 1.3. After two, a third round did so in 8 of 50 others, by 0.47 eV on average (23% of those formation energies) and up to 1.0. A state with fewer than two unpaired electrons had our DFT code's light search for lower electronic states, and its standard one lowered none of 180 such states. In 139 defects, VASP's r²SCAN levels on the same structures differed by 0.02 eV on average (0.8% of the first layer's HSE06 gap). In 73 cases drawn at random, a wider search from another seed found a passivated form over 0.1 eV lower in r²SCAN for 21, by up to 3.44 eV (74% of its binding energy). In 69 cases, VASP's r²SCAN binding energy on the same structures differed by 0.03 eV on average (0.5%).", "notes": ["In HSE06's charge +1 the passivant has left the vacancy's neighbours, and bonds only to O191. The stack's own As103 lies within 1.2 Å of the vacant site, so that charge's energies and levels aren't those of an open vacancy.", "The lone interstitial: In HSE06's charge −1 it brings the new bonds O137–Al138, Al157–H248 and Al171–H248.", "Bare: In HSE06 these atoms have left their sites in the clean stack, by up to 2.2 Å: in charge 0, As103. The energies and levels of such a charge include that rearrangement.", "Bare: No vacancy was annealed. An ionic glass can close up around an ionised one, so charge +2 may reach lower forms, which would raise its levels. In two bulk cells of amorphous IGZO, anneals gained 0.5 to 0.9 eV, though much of that may have been the glass's own ageing.", "Bare: Other charges were tried only in r²SCAN, which gave none that HSE06 took up. This cell can't show a shallow level.", "Bare: The defect may have further levels in its own layer's wider gap, since a charge whose orbital lies in the bands of In₀.₅Ga₀.₅As can't be kept on it here.", "With the passivant: In HSE06 these atoms have left their sites in the clean stack, by up to 2.1 Å: in charge +1, As103. The energies and levels of such a charge include that rearrangement.", "With the passivant: The defect may have further levels in its own layer's wider gap, since a charge whose orbital lies in the bands of In₀.₅Ga₀.₅As can't be kept on it here.", "With the passivant: A level within about 1 eV of an edge of amorphous Al₂O₃ may be that of a carrier which the glass traps by itself, beside the defect.", "With the passivant: At a level outside the gap of In₀.₅Ga₀.₅As, one of the two charges would in time give its carrier to those bands. It stays at the defect here, since this thin cell's gap is wider or its own atoms hold it.", "The interstitial H that some binding energies count from isn't at the named place in every charge. In HSE06 its charge −1 lies 3.1 Å into the amorphous Al₂O₃.", "With the passivant: In HSE06's charge +1 the vacancy isn't open. As in the bare defect, As103 has moved to 1.1 Å from the vacant site and bonded to two of its Al. Charge 0 and −1 lack that, and have the H in the vacancy, so their levels with +1 join two forms."], "conventions": "Edges, levels and orbitals count from each functional's own valence edge of In₀.₅Ga₀.₅As, where that layer comes nearest to the bare defect, though a lone interstitial inside that layer counts from the edge at its own place. A built-in field makes that edge vary with depth, which moves any energy that changes the charge. A binding energy is what it takes to remove the passivant, and a reaction energy is negative where passivation gives energy off. An energy at an edge or at mid-gap has the Fermi level there in In₀.₅Ga₀.₅As, and each defect in its lowest held charge. Atoms keep their numbers in the clean stack, added ones follow those, and z runs across the layers. Each near atom is at its periodic image nearest the defect, so a bond may cross the cell's edge. An IAO charge is an atom's charge in our DFT code's intrinsic atomic orbitals.", "band_edges_eV": {"HSE06": {"In₀.₅Ga₀.₅As": {"valence": 0.0, "conduction": 0.52}, "amorphous Al₂O₃": {"valence": -4.03, "conduction": 1.41}}, "HISS": {"In₀.₅Ga₀.₅As": {"valence": 0.0, "conduction": 0.84}, "amorphous Al₂O₃": {"valence": -4.64, "conduction": 1.87}}, "TASK": {"In₀.₅Ga₀.₅As": {"valence": 0.0, "conduction": 0.83}, "amorphous Al₂O₃": {"valence": -3.74, "conduction": 2.38}}, "r²SCAN": {"In₀.₅Ga₀.₅As": {"valence": 0.0, "conduction": 0.19}, "amorphous Al₂O₃": {"valence": -3.37, "conduction": 1.0}}, "G₀W₀ from HSE06, in the bulk crystal, on HSE06's scale, with no like correction to the defect's levels": {"known_error": "G₀W₀'s edges aren't shown to be better than the hybrids'. It has no vertex terms or vibrations, its gap of Si is 1.41 eV, or 26% over the 1.12 measured at room temperature, and a start from r²SCAN made seven crystals' gaps 6 to 15% narrower.", "In₀.₅Ga₀.₅As": {"valence": -0.53, "conduction": 0.14}}}, "binding_energy_eV": {"against a free H atom": {"with both in charge 0": {"HSE06": 0.77, "HISS": 0.71, "r²SCAN": 0.95}, "at the valence edge": {"HSE06": 2.43, "HISS": 2.54, "r²SCAN": 2.23}, "at mid-gap": {"HSE06": 2.17, "HISS": 2.12, "r²SCAN": 2.14}, "at the conduction edge": {"HSE06": 1.91, "HISS": 1.7, "r²SCAN": 2.04}}, "against interstitial H, as found at one place 5.0 Å into the amorphous Al₂O₃": {"at the valence edge, where HSE06 gives that the charge −1": {"HSE06": 0.7, "r²SCAN": 0.19}, "at mid-gap, where HSE06 gives that the charge −1": {"HSE06": 0.18, "r²SCAN": -0.01}, "at the conduction edge, where HSE06 gives that the charge −1": {"HSE06": -0.34, "r²SCAN": -0.2}}}, "reaction_energy_at_mid-gap_eV": {"exchanging atoms with H₂ molecules": {"HSE06": 0.1, "HISS": 0.14, "r²SCAN": 0.2}}, "effect on the gap of In₀.₅Ga₀.₅As": {"bare, it is neutral across the gap; with the passivant, it has the charge +1 across the gap, as a fixed charge or an ionised donor, but in charge +1 the passivant has left the vacancy": ["HSE06", "HISS", "TASK", "r²SCAN"]}, "lowest_held_charges_as_the_Fermi_level_rises_through_that_gap": {"bare": {"HSE06": ["0"], "HISS": ["0"], "TASK": ["0"], "r²SCAN": ["0"]}, "passivated": {"HSE06": ["+1"], "HISS": ["+1"], "TASK": ["+1"], "r²SCAN": ["+1"]}}, "charge_transition_levels_eV": {"bare": "No deep level was found.", "passivated": {"+1/0, which are never the lowest together in HSE06": {"HSE06": 1.66, "HISS": 1.83, "TASK": 1.69, "r²SCAN": 1.29}, "+1/−1": {"HSE06": 0.85, "HISS": 1.01, "TASK": 0.99, "r²SCAN": 0.62}, "0/−1, which are never the lowest together in HSE06": {"HSE06": 0.03, "HISS": 0.19, "TASK": 0.3, "r²SCAN": -0.05}}}, "agreement_of_the_functionals": {"spread_of_the_binding_energy_at_mid-gap": "0.05 eV, or 2% of HSE06's binding energy", "all_give_the_reaction_with_the_elements_one_sign": true}, "bare_at_mid-gap_in_HSE06": [{"charge": "0", "net_spin_moment_mu_B": 0, "atoms": [{"atom": "Al180", "bonds_angstrom": {"O151": 1.786, "O128": 1.789, "O154": 1.843, "As103": 2.432}, "bond_angles_degrees": [93.4, 107.8, 108.1, 111.7, 114.8, 118.3], "iao_charge": 1.15, "iao_charge_in_the_clean_stack": 1.36}, {"atom": "Al114", "bonds_angstrom": {"O191": 1.704, "O132": 1.846, "As103": 2.434, "As102": 2.517}, "bond_angles_degrees": [103.4, 104.7, 106.4, 107.5, 110.7, 123.2], "iao_charge": 0.93, "iao_charge_in_the_clean_stack": 1.11}, {"atom": "Al171", "bonds_angstrom": {"O145": 1.783, "O151": 1.87, "As103": 2.394, "As100": 2.421}, "bond_angles_degrees": [92.5, 95.8, 100.4, 110.5, 125.2, 128.8], "iao_charge": 0.8, "iao_charge_in_the_clean_stack": 1.11}, {"atom": "Ga96", "bonds_angstrom": {"As88": 2.402, "As104": 2.41, "As87": 2.452}, "bond_angles_degrees": [112.2, 118.9, 127.6], "iao_charge": 0.18, "iao_charge_in_the_clean_stack": 0.07}, {"atom": "As103", "bonds_angstrom": {"Al171": 2.394, "Al180": 2.432, "Al114": 2.434, "In95": 2.625}, "bond_angles_degrees": [71.5, 101.7, 109.3, 109.4, 113.0, 133.4], "iao_charge": -0.45, "iao_charge_in_the_clean_stack": -0.18}, {"atom": "As100", "bonds_angstrom": {"Al171": 2.421, "Ga92": 2.447, "In93": 2.621}, "bond_angles_degrees": [97.1, 106.0, 121.1], "iao_charge": -0.34, "iao_charge_in_the_clean_stack": -0.14}, {"atom": "O191", "bonds_angstrom": {"Al210": 1.692, "Al114": 1.704}, "bond_angles_degrees": [137.4], "iao_charge": -0.95, "iao_charge_in_the_clean_stack": -0.89}], "distances_across_the_defect_angstrom": {"Al180–Al171": 2.82, "Al180–Al114": 3.77, "Al114–Al171": 4.03}, "new_bonds_angstrom": {"As100–Al171": 2.42, "As103–Al114": 2.43, "As103–Al180": 2.43, "Al119–O228": 2.27, "O137–Al138": 2.16}, "broken_bonds_angstrom": {"Ga96–As103": 4.53, "As100–As103": 4.34, "Al171–O191": 3.95}, "largest_move_of_a_host_atom_angstrom": {"within 5 Å": 2.17, "beyond": 0.57}, "included_correction_for_periodic_images_eV": -0.02}], "passivated_in_HSE06": [{"charge": "+1", "net_spin_moment_mu_B": 0, "atoms": [{"atom": "H248", "bonds_angstrom": {"O191": 0.994}, "iao_charge": 0.36}, {"atom": "Ga96", "bonds_angstrom": {"As88": 2.387, "As104": 2.425, "As87": 2.44}, "bond_angles_degrees": [110.8, 121.1, 126.4], "iao_charge": 0.2, "iao_charge_in_the_clean_stack": 0.07}, {"atom": "As103", "bonds_angstrom": {"Al171": 2.401, "Al114": 2.402, "Al180": 2.448, "In95": 2.657}, "bond_angles_degrees": [71.5, 100.7, 109.2, 110.2, 115.9, 130.9], "iao_charge": -0.46, "iao_charge_in_the_clean_stack": -0.18}, {"atom": "As100", "bonds_angstrom": {"Al171": 2.413, "Ga92": 2.45, "In93": 2.621}, "bond_angles_degrees": [96.3, 105.5, 121.4], "iao_charge": -0.33, "iao_charge_in_the_clean_stack": -0.14}, {"atom": "Al171", "bonds_angstrom": {"O145": 1.786, "O151": 1.86, "As103": 2.401, "As100": 2.413}, "bond_angles_degrees": [92.1, 97.1, 101.0, 110.9, 124.2, 128.0], "iao_charge": 0.8, "iao_charge_in_the_clean_stack": 1.11}, {"atom": "O191", "bonds_angstrom": {"H248": 0.994, "Al210": 1.799, "Al114": 1.853}, "bond_angles_degrees": [111.8, 113.5, 134.7], "iao_charge": -0.79, "iao_charge_in_the_clean_stack": -0.89}], "new_bonds_angstrom": {"As100–Al171": 2.41, "As103–Al114": 2.4, "As103–Al180": 2.45, "Al119–O228": 2.25, "O191–H248": 0.99}, "broken_bonds_angstrom": {"Ga96–As103": 4.49, "As100–As103": 4.33, "Al171–O191": 4.03}, "largest_move_of_a_host_atom_angstrom": {"within 5 Å": 2.19, "beyond": 0.59}, "included_correction_for_periodic_images_eV": 0.02, "near_atoms_angstrom": {"As103": [0.19, 0.61, -0.9], "Al180": [-1.27, 0.32, 1.04], "Al114": [2.33, 0.09, 0.06], "O154": [-0.37, -0.36, 2.49], "O132": [2.12, -0.6, 1.72], "O151": [-1.45, 2.08, 1.27], "Al171": [-0.73, 2.75, -0.31], "O148": [-0.43, -2.77, 0.93], "O128": [-2.89, -0.39, 0.77], "In95": [-1.02, -0.35, -3.06], "Al157": [1.3, 0.31, 3.09], "Al213": [-0.43, -2.18, 2.66], "O191": [3.09, 1.73, 0.47], "As98": [-2.13, -2.41, -1.85], "Al135": [-3.68, -1.63, -0.3], "H248": [3.35, 2.26, -0.34], "As102": [3.5, -1.34, -1.59], "O145": [0.23, 4.12, 0.31], "Al210": [3.45, 2.62, 1.99], "As100": [-2.37, 4.05, -1.52], "Ga96": [2.67, 3.04, -3.75], "Ga92": [-3.73, 3.05, -3.3], "As104": [4.12, 3.66, -1.91], "As88": [3.59, 1.22, -4.99], "As87": [0.82, 4.37, -4.65], "In93": [-0.99, 5.64, -3.08]}}, {"charge": "0", "net_spin_moment_mu_B": 1, "atoms": [{"atom": "H248", "bonds_angstrom": {"Al180": 1.604}, "iao_charge": -0.23}, {"atom": "Al114", "bonds_angstrom": {"O132": 1.81, "O191": 1.813, "As102": 2.502}, "bond_angles_degrees": [97.2, 112.9, 143.6], "iao_charge": 0.8, "iao_charge_in_the_clean_stack": 1.11}], "new_bonds_angstrom": {"Al180–H248": 1.6}, "largest_move_of_a_host_atom_angstrom": {"within 5 Å": 0.68, "beyond": 0.15}, "hirshfeld_spins": {"Al114": 0.33, "Al210": 0.15, "O191": 0.08, "As102": 0.07}, "hyperfine_couplings_MHz": [{"atom": "Al114", "isotope": "Al-27", "isotropic": 590.1, "principal_values": [562.3, 564.7, 643.1]}, {"atom": "As102", "isotope": "As-75", "isotropic": 283.1, "principal_values": [261.2, 274.8, 313.3]}, {"atom": "Ga94", "isotope": "Ga-69", "isotropic": 263.3, "principal_values": [245.4, 246.5, 297.9]}, {"atom": "Al210", "isotope": "Al-27", "isotropic": 168.6, "principal_values": [159.0, 159.6, 187.3]}], "localised_orbitals": [{"eV": -0.15, "spin": "up", "filling": 1.0, "share_on_the_near_atoms": 0.49, "largest_shares": {"Al114": 0.28, "Al210": 0.11, "As102": 0.09, "O191": 0.07}}], "included_correction_for_periodic_images_eV": 0.0}, {"charge": "−1", "net_spin_moment_mu_B": 0, "atoms": [{"atom": "H248", "bonds_angstrom": {"Al180": 1.575}, "iao_charge": -0.24}, {"atom": "O191", "bonds_angstrom": {"Al171": 1.748, "Al114": 1.852, "Al157": 1.896}, "bond_angles_degrees": [92.5, 124.6, 142.2], "iao_charge": -0.91, "iao_charge_in_the_clean_stack": -0.89}, {"atom": "Al210", "bonds_angstrom": {"O217": 1.809, "O168": 1.84, "O243": 1.866, "Al114": 2.567}, "bond_angles_degrees": [80.8, 89.7, 99.9, 115.7, 125.2, 139.7], "iao_charge": 0.95, "iao_charge_in_the_clean_stack": 1.39}], "new_bonds_angstrom": {"Al114–Al210": 2.57, "Al157–O191": 1.9, "Al180–H248": 1.58}, "broken_bonds_angstrom": {"O191–Al210": 2.79}, "largest_move_of_a_host_atom_angstrom": {"within 5 Å": 1.34, "beyond": 0.29}, "included_correction_for_periodic_images_eV": 0.07}], "hydrogen's_vibrations_in_r²SCAN": {"charge": "+1", "stretches_with_only_that_bond's_atoms_moving_per_cm": [{"bond": "O191–H248", "length_angstrom": 1.003, "with_H": {"harmonic": 2933, "anharmonic_fundamental": 2473}, "with_D": {"harmonic": 2135, "anharmonic_fundamental": 1899}}], "harmonic_modes_of_its_H_with_all_other_atoms_held_per_cm": [661, 1105, 2845], "their_zero_point_energy_eV": {"H": 0.286, "D": 0.202}}, "higher_forms_with_the_passivant": {"charge +1": {"HSE06": [{"eV_higher": 0.75, "net_spin_moment_mu_B": 0, "new_bonds_angstrom": {"Al114–H248": 1.85, "Al180–H248": 1.73}}], "r²SCAN": [{"eV_higher": 0.61, "net_spin_moment_mu_B": 0, "new_bonds_angstrom": {"Al114–H248": 1.84, "Al180–H248": 1.73}}, {"eV_higher": 1.11, "net_spin_moment_mu_B": 0, "new_bonds_angstrom": {"As100–Al171": 2.36, "As103–Al114": 2.47, "As103–Al180": 2.43, "Al119–O228": 2.01, "O137–Al138": 2.18, "O151–H248": 0.97}, "broken_bonds_angstrom": {"Ga96–As103": 4.55, "As100–As103": 4.4, "O151–Al171": 3.04, "Al171–O191": 3.9}}, {"eV_higher": 1.21, "net_spin_moment_mu_B": 0, "new_bonds_angstrom": {"As103–Al180": 2.47, "Al114–H248": 1.76, "Al138–O154": 2.04, "Al180–H248": 1.84, "O219–Al236": 2.2}, "broken_bonds_angstrom": {"Ga96–As103": 3.84, "O154–Al180": 3.61, "Al184–O214": 2.57}}, {"eV_higher": 1.49, "net_spin_moment_mu_B": 0, "new_bonds_angstrom": {"As100–Al171": 2.41, "As103–Al114": 2.4, "As103–Al180": 2.45, "Al119–O228": 2.22, "O132–H248": 0.98}, "broken_bonds_angstrom": {"Ga96–As103": 4.56, "As100–As103": 4.34, "Al171–O191": 4.01}}, {"eV_higher": 1.72, "net_spin_moment_mu_B": 0, "new_bonds_angstrom": {"As98–Al179": 2.81, "As100–Al171": 2.41, "As103–Al114": 2.42, "As103–Al180": 2.39, "Al119–O228": 2.22, "O154–H248": 0.97}, "broken_bonds_angstrom": {"Ga96–As103": 4.41, "As100–As103": 4.32, "O154–Al157": 2.62, "Al171–O191": 3.92}}]}}, "run_times": ["r²SCAN relaxation in our DFT code, 48 runs (246 to 248 atoms): 140 to 2,781 s each on 16 vCPUs (AMD EPYC, Intel Xeon, Intel Xeon 6975P-C).", "search of the defect's forms with the learned potential PET-MAD, 6 runs (246 to 248 atoms): 146 to 944 s each on 16 vCPUs (AMD EPYC, Intel Xeon).", "r²SCAN single point with a search for lower states in our DFT code, 7 runs (246 to 248 atoms): 108 to 484 s each on 32 vCPUs (AMD EPYC, AMD EPYC 9755, Intel Xeon).", "r²SCAN rough single points on the proposed forms in our DFT code, 19 runs (246 to 248 atoms): 31 to 792 s each on 16 vCPUs (AMD EPYC, Intel Xeon, Intel Xeon 6975P-C).", "relaxations with a learned potential, and not DFT, 13 runs (246 to 248 atoms): 7 to 22 s each on one shared H100.", "HSE06 relaxation in our DFT code, 4 runs (246 to 248 atoms): 280 to 749 s each on 32 vCPUs (AMD EPYC, AMD EPYC 9755, Intel Xeon).", "HSE06 single point with a search for lower states in our DFT code (247 atoms): 54 s on one H200.", "HSE06 single point with a search for lower states in our DFT code, 3 runs (246 to 248 atoms): 1,334 to 2,653 s each on 60 vCPUs (Intel Xeon).", "r²SCAN relaxation in our DFT code, 12 runs (247 to 248 atoms): 15 to 37 s each on one H100.", "HSE06 relaxation in our DFT code, 6 runs (247 atoms): 20 to 49 s each on one H100.", "HSE06 single point with a search for lower states in our DFT code, 4 runs (247 atoms): 52 to 73 s each on one H100.", "r²SCAN single point with a search for lower states in our DFT code, 3 runs (247 to 248 atoms): 14 to 15 s each on one H100.", "HISS single point with a search for lower states in our DFT code, 2 runs (246 to 247 atoms): 81 to 82 s each on one H200.", "TASK single point with a search for lower states in our DFT code, 2 runs (246 to 247 atoms): 102 to 144 s each on 32 vCPUs (AMD EPYC).", "HISS single point with a search for lower states in our DFT code, 3 runs (247 atoms): 85 to 98 s each on one H100.", "TASK single point with a search for lower states in our DFT code, 3 runs (247 atoms): 15 to 20 s each on one H100.", "r²SCAN displacements of hydrogen in our DFT code (247 atoms): 1,365 s on 16 vCPUs (AMD EPYC 9755)."]}